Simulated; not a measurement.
{"formula": "Na2PdSe2", "space_group": "Cmc2_1", "property": "second-order optical susceptibility", "method": {"name": "r²SCAN perturbation theory to third order, for the electrons at low frequency with the ions held", "program": "The DFT code, with our own scripts for the figures over directions", "known_error": "In our tests on CdTe, ZnGeP₂, GaAs and ZnO, whose gaps in r²SCAN are under 1.5 eV, the largest entries were 1.2, 1.2, 1.35 and 3.2 times those measured with infrared light (ZnO's by Zu et al., arXiv:2304.14532), and a smaller entry was far rougher."}, "notes": ["The response has local fields but no excitons, and keeps r²SCAN's own gap, which is about 1.1 eV on its k-mesh, though a mesh can miss the band edges.", "d is half of χ⁽²⁾, in Voigt's notation with x, y and z along a, b and c. Symmetry, and Kleinman's at low frequency, gives the entries that aren't listed, and all change sign in the inverted crystal.", "A powder's d is Kurtz and Perry's root mean square over orientations, which ignores phase matching. The largest d is a size, without its sign.", "Miller's ratio is the powder's d over the cube of the mean linear susceptibility."], "structure": {"cell": {"a": 3.711, "b": 10.707, "c": 11.319}, "sites": [["Na", "4a", 0, 0.0634, 0], ["Na", "4a", 0, 0.3242, 0.2205], ["Pd", "4a", 0, 0.3648, 0.8788], ["Se", "4a", 0, 0.0468, 0.2592], ["Se", "4a", 0, 0.2225, 0.4998]], "relaxed_in": "r²SCAN", "starting_structure": "a calculated one from the Materials Project"}, "values": {"powder_d_pm_per_V": 37.6, "largest_d_with_pump_and_harmonic_polarised_alike_pm_per_V": 67.7, "light_polarised_for_that_d": "at θ = 53° from z and φ = 0° from x", "d_pm_per_V": {"d31": 56.7, "d33": 11.0, "d32": -5.02}, "refractive_indices_for_light_polarised": {"along a": 3.277, "along b": 2.217, "along c": 2.482}, "miller_ratio_pm_per_V": 0.153}, "ground_state": {"method": "r²SCAN", "program": "dft", "energy_above_hull_meV_per_atom": 0, "magnetic_order": "none"}, "notes_on_the_results": {"notes": ["The remaining notes are on the crystal's structure and ground state.", "An estimate puts this formula's other structure higher. It rests on a stored DFT result in the DFT code's r²SCAN+rVV10, shifted by a fit to the scale of the DFT code's r²SCAN. Only the shift depends on a structure that a learned potential relaxed.", "At its size, the gap in r²SCAN is typically 20 to 40% too narrow, by our tests, and can be under half the real one."]}, "run_times": {"this_property": ["r²SCAN DFPT Raman tensors and χ⁽²⁾ with their ground state (10 atoms, 72 k-points, 1,125-point k-mesh for the density and further k-points of its own for the field's response): 8.2 min on 16 vCPUs (Intel Xeon)."]}}